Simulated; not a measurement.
{"material": "amorphous Y₁O₀.₉₁N₀.₃₉ on monolayer MoS₂", "family": "amorphous insulators on monolayer channels", "design": {"channel": "MoS2", "host": "Y", "guest": null, "share": 0.5, "nitrogen": 0.3}, "what": "one periodic stack of partly crystallised Y₁O₀.₉₁N₀.₃₉ and monolayer MoS₂, with two interfaces", "formula": "Mo12Y48H8N20O46S24", "method": "A stack is periodic, with one perfect trigonal prismatic sheet of 12 formula units between the two faces of a film of the insulator. The film was melted and quenched alone by the learned potential PET-MAD, with every mass set to 25 u, and four hydrogens on each face, which extra anions balance (two H₂O in an oxide). Restraints kept it within 21 Å, the anions apart, and each hydrogen on an anion near its face. That potential, with D3's dispersion, laid the sheet on the film and set the stack's height. Then r²SCAN+rVV10 relaxed its atoms for up to about eight steps at Γ, and r²SCAN at one other k-point lined up the sheet and the film's middle by the potentials at their atoms. The insulator's edges are medians over 6 cells of the glass alone, which PET-MAD quenched and r²SCAN relaxed. They are from PBE0 with 1/ε∞ of exact exchange, in one snapshot of PET-MAD's zero-point and 300 K vibrations. The sheet is cut from the 2H crystal, as r²SCAN+rVV10 relaxes that. Its edges are the free sheet's in HSE06, each moved as spin–orbit coupling moves r²SCAN's. The code is our DFT code, but for the crystal, the spin–orbit shifts and the glass's ε∞, which are VASP's.", "check_against_measurements": {"summary": "This method failed its check, against 20 barriers for holes by photoemission on MoS₂ and WS₂ of one or more layers. A change of insulator was 1.31 eV off (root mean square), where 0.5 was allowed and predicting no change gives 1.28. The values were 1.0 eV off, and the worst, one each of TiO₂ and ZnO, 2.5 eV. Three changes of channel on silica were 0.95 eV off, against 0.57. Six conduction edges by internal photoemission were from 0.4 eV too low to 1.4 eV too high. These figures are from before hydrogen was tethered to the anions in the melt. The channel's gap, which the barrier for electrons subtracts, is unchecked, as are the density, the permittivity and the bonds.", "properties": {}}, "caveats": ["The barriers rest on the dipoles of the film's faces, which the potential and the assumed amount of hydrogen set, and the standard errors leave that out. The potential feels no long-range field, and nothing keeps a film unpolarised. So a stack's barriers are for the film's middle, between faces whose own can differ by 2 eV. An insulator that is grown on a sheet may meet it quite differently, and its screening of the sheet's gap isn't included.", "A stack has a gap if r²SCAN gives it over 0.3 eV at its one k-point. The others are averaged in, and the mean is unsound if they are the majority.", "By our own rule, a cell is partly crystallised if its cations' strongest Bragg peak is over half a perfect crystal's. Glassy ones have 0.15 to 0.4 of it, and some lie between.", "The hybrid's gaps of these glasses can miss those of real films by about 2 eV either way. Silica's is 9.9 eV against a measured 8.9 (Afanas'ev and Stesmans, 2000).", "The quick quench leaves defects in some films, such as molecules of water, or silicon with under four anions."], "caution": "Some of these results are doubtful; see the notes after them.", "this_stack": {"electron_barrier_ev": null, "hole_barrier_ev": null, "r2scan_gap_at_one_k_point_ev": 0.089}, "mean_of_all_stacks": {"electron_barrier_ev": null, "hole_barrier_ev": null, "percent_with_a_gap": 18.75}, "partly_crystallised": true, "strongest_bragg_peak_of_the_cations": 0.527, "closest_pair_across_without_hydrogen": {"atoms": "S–O", "angstrom": 2.86}, "hydrogens_on_no_anion": 0, "oxygens_with_two_or_more_hydrogens": 0, "quench_ps": 14.4, "structure_from_learned_potential": {"lattice_angstrom": [[11.0, 0.0, 0.0], [-5.5, 9.526, 0.0], [0.0, 0.0, 24.689]], "sites_fractional": [["Mo", 0.1417, 0.6691, 0.0578], ["S", 0.8064, 0.3329, 0.993], ["S", 0.8111, 0.3344, 0.1185], ["Mo", 0.3089, 0.0014, 0.0586], ["S", 0.9759, 0.6681, 0.9939], ["S", 0.9722, 0.6661, 0.1207], ["Mo", 0.1401, 0.1669, 0.0556], ["S", 0.8078, 0.8334, 0.9941], ["S", 0.8091, 0.8366, 0.1204], ["Mo", 0.3086, 0.5016, 0.057], ["S", 0.9734, 0.1656, 0.9922], ["S", 0.9754, 0.1687, 0.1187], ["Mo", 0.475, 0.8355, 0.0599], ["S", 0.1438, 0.504, 0.9936], ["S", 0.1416, 0.501, 0.1191], ["Mo", 0.4749, 0.3336, 0.0566], ["S", 0.1406, 0.9981, 0.9957], ["S", 0.1409, 0.002, 0.1199], ["Mo", 0.6424, 0.6689, 0.0582], ["S", 0.3094, 0.3354, 0.9929], ["S", 0.3055, 0.3324, 0.1178], ["Mo", 0.8084, 0.0006, 0.0567], ["S", 0.4757, 0.6727, 0.9971], ["S", 0.4744, 0.6656, 0.122], ["Mo", 0.6409, 0.1667, 0.0572], ["S", 0.3108, 0.8367, 0.9966], ["S", 0.3069, 0.8348, 0.1221], ["Mo", 0.8086, 0.5007, 0.0566], ["S", 0.4735, 0.1657, 0.9941], ["S", 0.4756, 0.1697, 0.121], ["Mo", 0.9734, 0.8331, 0.0576], ["S", 0.6424, 0.5028, 0.9942], ["S", 0.6416, 0.5, 0.1198], ["Mo", 0.9754, 0.3337, 0.0551], ["S", 0.6396, 0.9985, 0.9953], ["S", 0.6442, 0.0034, 0.1208], ["N", 0.2252, 0.036, 0.8677], ["Y", 0.3654, 0.2533, 0.8303], ["Y", 0.0415, 0.7635, 0.6213], ["Y", 0.6825, 0.5943, 0.843], ["O", 0.3851, 0.7185, 0.4756], ["O", 0.0266, 0.3596, 0.2312], ["O", 0.2616, 0.7312, 0.8746], ["Y", 0.4041, 0.6479, 0.8268], ["N", 0.1581, 0.9288, 0.3844], ["O", 0.5766, 0.3717, 0.8633], ["O", 0.7345, 0.3415, 0.6471], ["Y", 0.972, 0.0103, 0.3952], ["Y", 0.1227, 0.9361, 0.2861], ["N", 0.7564, 0.9275, 0.7006], ["O", 0.674, 0.0042, 0.2505], ["Y", 0.0132, 0.9887, 0.8342], ["Y", 0.7878, 0.885, 0.2717], ["N", 0.8858, 0.417, 0.3255], ["Y", 0.559, 0.9318, 0.4769], ["O", 0.6038, 0.457, 0.3116], ["Y", 0.3709, 0.6697, 0.3834], ["O", 0.6492, 0.7553, 0.8003], ["O", 0.6741, 0.6627, 0.4927], ["N", 0.6073, 0.0692, 0.8553], ["N", 0.0791, 0.5998, 0.6612], ["Y", 0.3813, 0.9576, 0.8307], ["O", 0.2299, 0.4791, 0.5455], ["Y", 0.4836, 0.2609, 0.4986], ["O", 0.4673, 0.2527, 0.4111], ["Y", 0.1065, 0.541, 0.2946], ["Y", 0.8968, 0.4155, 0.71], ["Y", 0.3821, 0.055, 0.3636], ["Y", 0.1675, 0.9442, 0.4778], ["Y", 0.7918, 0.7498, 0.7291], ["O", 0.5188, 0.6082, 0.8927], ["O", 0.0138, 0.0262, 0.2341], ["O", 0.4704, 0.4083, 0.5606], ["Y", 0.1589, 0.5958, 0.4903], ["O", 0.3639, 0.5902, 0.6773], ["O", 0.4496, 0.5362, 0.4243], ["O", 0.1903, 0.8315, 0.7685], ["Y", 0.6766, 0.2781, 0.8174], ["N", 0.9453, 0.8658, 0.4698], ["Y", 0.9656, 0.3219, 0.3955], ["Y", 0.7717, 0.244, 0.5184], ["O", 0.7351, 0.2086, 0.4286], ["N", 0.582, 0.7638, 0.3299], ["O", 0.8904, 0.4594, 0.7994], ["Y", 0.3624, 0.9047, 0.5801], ["O", 0.9155, 0.1169, 0.8243], ["Y", 0.2222, 0.0146, 0.7235], ["N", 0.25, 0.1596, 0.5114], ["N", 0.132, 0.1296, 0.7615], ["O", 0.1047, 0.2365, 0.4248], ["O", 0.6656, 0.5202, 0.7592], ["O", 0.3853, 0.3704, 0.2256], ["O", 0.3442, 0.0001, 0.2609], ["N", 0.1351, 0.762, 0.5347], ["Y", 0.802, 0.8739, 0.5304], ["Y", 0.0072, 0.6966, 0.3737], ["Y", 0.4805, 0.2518, 0.2544], ["N", 0.1108, 0.2214, 0.6125], ["N", 0.134, 0.588, 0.3957], ["Y", 0.6588, 0.0012, 0.3543], ["O", 0.0265, 0.3168, 0.7057], ["Y", 0.5565, 0.1544, 0.6887], ["Y", 0.6959, 0.9835, 0.785], ["N", 0.8892, 0.1222, 0.333], ["Y", 0.4577, 0.5822, 0.5166], ["O", 0.6998, 0.3489, 0.2255], ["N", 0.0433, 0.7034, 0.2816], ["Y", 0.0573, 0.6611, 0.8241], ["O", 0.4533, 0.8374, 0.7774], ["O", 0.7966, 0.5693, 0.4129], ["Y", 0.6881, 0.3578, 0.374], ["O", 0.8391, 0.6938, 0.5831], ["Y", 0.1033, 0.3241, 0.7877], ["N", 0.274, 0.1744, 0.3135], ["Y", 0.7996, 0.242, 0.2643], ["Y", 0.1679, 0.4495, 0.6337], ["Y", 0.4651, 0.4592, 0.7188], ["O", 0.8852, 0.8256, 0.3378], ["Y", 0.0858, 0.241, 0.5188], ["Y", 0.8566, 0.6299, 0.4998], ["Y", 0.4992, 0.567, 0.2728], ["O", 0.9991, 0.8807, 0.6868], ["O", 0.6325, 0.6263, 0.6649], ["O", 0.7249, 0.1934, 0.7424], ["Y", 0.6861, 0.6985, 0.4008], ["O", 0.4617, 0.2965, 0.6643], ["O", 0.2562, 0.9875, 0.6311], ["O", 0.7161, 0.4098, 0.5278], ["O", 0.4534, 0.9098, 0.6601], ["O", 0.9825, 0.3773, 0.4881], ["O", 0.8482, 0.0933, 0.5296], ["O", 0.572, 0.8071, 0.5595], ["O", 0.5945, 0.1661, 0.3195], ["Y", 0.178, 0.2724, 0.2619], ["O", 0.7238, 0.9128, 0.4304], ["N", 0.4409, 0.1438, 0.7697], ["O", 0.1807, 0.5685, 0.7851], ["O", 0.7117, 0.6846, 0.2346], ["Y", 0.9799, 0.0939, 0.6851], ["Y", 0.8088, 0.5618, 0.2565], ["Y", 0.6589, 0.4738, 0.6107], ["O", 0.4556, 0.916, 0.3977], ["N", 0.3421, 0.431, 0.7967], ["Y", 0.2931, 0.1994, 0.6005], ["Y", 0.2748, 0.7207, 0.7175], ["N", 0.275, 0.4695, 0.318], ["N", 0.512, 0.0773, 0.5274], ["O", 0.9105, 0.7557, 0.8208], ["Y", 0.3136, 0.3274, 0.3844], ["Y", 0.5724, 0.7919, 0.6501], ["H", 0.039, 0.3845, 0.193], ["H", 0.3583, 0.9317, 0.2419], ["H", 0.0169, 0.0104, 0.1956], ["H", 0.596, 0.9626, 0.2258], ["H", 0.6525, 0.0698, 0.8914], ["H", 0.2297, 0.028, 0.9088], ["H", 0.4694, 0.5299, 0.9168], ["H", 0.2678, 0.744, 0.9135]]}, "structure_after_r2scan": {"lattice_angstrom": [[11.0, 0.0, 0.0], [-5.5, 9.526, 0.0], [0.0, 0.0, 24.689]], "sites_fractional": [["Mo", 0.0814, 0.6588, 0.0547], ["S", 0.7474, 0.3237, 0.9904], ["S", 0.751, 0.3228, 0.1168], ["Mo", 0.2499, 0.9922, 0.0553], ["S", 0.9138, 0.657, 0.9916], ["S", 0.9145, 0.6566, 0.1187], ["Mo", 0.0811, 0.1582, 0.0538], ["S", 0.7477, 0.8233, 0.9921], ["S", 0.7495, 0.8268, 0.1186], ["Mo", 0.249, 0.4908, 0.0548], ["S", 0.9141, 0.1561, 0.9901], ["S", 0.915, 0.1585, 0.1172], ["Mo", 0.4146, 0.8238, 0.0558], ["S", 0.0834, 0.493, 0.9909], ["S", 0.0808, 0.4909, 0.1161], ["Mo", 0.4147, 0.3242, 0.056], ["S", 0.0811, 0.9897, 0.9918], ["S", 0.0819, 0.9918, 0.1167], ["Mo", 0.5826, 0.6577, 0.0563], ["S", 0.25, 0.325, 0.9913], ["S", 0.2456, 0.323, 0.1179], ["Mo", 0.7485, 0.991, 0.0545], ["S", 0.4165, 0.6581, 0.9929], ["S", 0.4144, 0.6565, 0.1194], ["Mo", 0.5824, 0.1582, 0.0546], ["S", 0.2492, 0.826, 0.9925], ["S", 0.2478, 0.8245, 0.1186], ["Mo", 0.7485, 0.4893, 0.0551], ["S", 0.4157, 0.1593, 0.9922], ["S", 0.417, 0.1587, 0.1192], ["Mo", 0.9137, 0.8233, 0.0552], ["S", 0.5812, 0.4898, 0.9935], ["S", 0.5825, 0.4898, 0.1193], ["Mo", 0.9147, 0.3235, 0.0529], ["S", 0.5801, 0.9897, 0.992], ["S", 0.582, 0.9914, 0.1181], ["N", 0.2504, 0.0259, 0.8654], ["Y", 0.3949, 0.2438, 0.828], ["Y", 0.0663, 0.7645, 0.6183], ["Y", 0.7056, 0.5842, 0.8318], ["O", 0.4022, 0.7557, 0.4881], ["O", 0.0411, 0.3725, 0.2347], ["O", 0.2968, 0.7323, 0.8725], ["Y", 0.4397, 0.6503, 0.8226], ["N", 0.1601, 0.9303, 0.3901], ["O", 0.6085, 0.3677, 0.8604], ["O", 0.7653, 0.3243, 0.6369], ["Y", 0.9721, 0.017, 0.3983], ["Y", 0.1253, 0.9389, 0.2936], ["N", 0.7841, 0.9251, 0.6927], ["O", 0.6904, 0.0181, 0.2472], ["Y", 0.0576, 0.9718, 0.8157], ["Y", 0.7899, 0.884, 0.2706], ["N", 0.8956, 0.4327, 0.3297], ["Y", 0.6192, 0.9935, 0.4733], ["O", 0.6111, 0.4658, 0.3159], ["Y", 0.3855, 0.6913, 0.3918], ["O", 0.6715, 0.7404, 0.786], ["O", 0.697, 0.7006, 0.4974], ["N", 0.6399, 0.0566, 0.8505], ["N", 0.0946, 0.591, 0.6583], ["Y", 0.4116, 0.9513, 0.8243], ["O", 0.2497, 0.4821, 0.547], ["Y", 0.513, 0.2748, 0.4993], ["O", 0.4817, 0.2668, 0.4126], ["Y", 0.1227, 0.547, 0.3009], ["Y", 0.9182, 0.4086, 0.7088], ["Y", 0.3899, 0.0661, 0.3684], ["Y", 0.173, 0.9536, 0.4833], ["Y", 0.8115, 0.7377, 0.7169], ["O", 0.5788, 0.6451, 0.8887], ["O", 0.0223, 0.0306, 0.238], ["O", 0.4929, 0.4183, 0.5624], ["Y", 0.1645, 0.5894, 0.4949], ["O", 0.3662, 0.5684, 0.6822], ["O", 0.4623, 0.5571, 0.4302], ["O", 0.2134, 0.8334, 0.7674], ["Y", 0.704, 0.2685, 0.8143], ["N", 0.9713, 0.9356, 0.488], ["Y", 0.9629, 0.3222, 0.4022], ["Y", 0.7955, 0.2664, 0.5496], ["O", 0.7317, 0.2059, 0.4278], ["N", 0.5864, 0.7695, 0.3276], ["O", 0.9183, 0.45, 0.7989], ["Y", 0.4023, 0.8952, 0.5738], ["O", 0.953, 0.0956, 0.8092], ["Y", 0.2688, 0.0215, 0.7129], ["N", 0.2803, 0.1787, 0.5076], ["N", 0.1969, 0.1505, 0.7541], ["O", 0.1069, 0.241, 0.4256], ["O", 0.6979, 0.5023, 0.7475], ["O", 0.3838, 0.3673, 0.2282], ["O", 0.3486, 0.0102, 0.2646], ["N", 0.1068, 0.7421, 0.5282], ["Y", 0.8093, 0.883, 0.5528], ["Y", 0.0204, 0.6945, 0.3792], ["Y", 0.4898, 0.2592, 0.2588], ["N", 0.1154, 0.2047, 0.6091], ["N", 0.1464, 0.588, 0.4008], ["Y", 0.6631, 0.0063, 0.3491], ["O", 0.0525, 0.3145, 0.7064], ["Y", 0.5855, 0.1446, 0.6841], ["Y", 0.7301, 0.9782, 0.7788], ["N", 0.8983, 0.1424, 0.3332], ["Y", 0.4755, 0.6026, 0.5224], ["O", 0.7108, 0.3636, 0.2283], ["N", 0.0614, 0.7119, 0.2866], ["Y", 0.083, 0.6529, 0.8238], ["O", 0.4827, 0.8302, 0.7676], ["O", 0.8082, 0.5864, 0.4175], ["Y", 0.6975, 0.3682, 0.3781], ["O", 0.8505, 0.6968, 0.5933], ["Y", 0.1428, 0.3233, 0.7856], ["N", 0.2783, 0.1797, 0.3212], ["Y", 0.8142, 0.2559, 0.2689], ["Y", 0.1831, 0.4402, 0.6318], ["Y", 0.4794, 0.4391, 0.718], ["O", 0.8911, 0.8329, 0.338], ["Y", 0.078, 0.2132, 0.517], ["Y", 0.8668, 0.6478, 0.5054], ["Y", 0.5015, 0.5675, 0.2765], ["O", 0.0329, 0.8865, 0.6921], ["O", 0.6292, 0.6126, 0.6641], ["O", 0.7537, 0.1877, 0.7383], ["Y", 0.6906, 0.707, 0.4012], ["O", 0.4808, 0.2763, 0.6618], ["O", 0.2659, 0.9777, 0.6176], ["O", 0.7382, 0.4269, 0.5302], ["O", 0.4545, 0.908, 0.6614], ["O", 0.9866, 0.3664, 0.4974], ["O", 0.8202, 0.0816, 0.5304], ["O", 0.5708, 0.8036, 0.5756], ["O", 0.6015, 0.1789, 0.3202], ["Y", 0.1806, 0.2748, 0.2693], ["O", 0.7382, 0.9243, 0.42], ["N", 0.4757, 0.1387, 0.7681], ["O", 0.2082, 0.5645, 0.7857], ["O", 0.7169, 0.6843, 0.2349], ["Y", 0.0109, 0.0933, 0.6863], ["Y", 0.8201, 0.571, 0.2645], ["Y", 0.6721, 0.4692, 0.6131], ["O", 0.4715, 0.9305, 0.3983], ["N", 0.384, 0.4339, 0.8004], ["Y", 0.3106, 0.1985, 0.5957], ["Y", 0.2824, 0.7086, 0.7165], ["N", 0.286, 0.4736, 0.323], ["N", 0.5464, 0.0999, 0.5371], ["O", 0.9327, 0.7373, 0.8187], ["Y", 0.3216, 0.3387, 0.3919], ["Y", 0.5699, 0.7807, 0.663], ["H", 0.0561, 0.4062, 0.1976], ["H", 0.3634, 0.9393, 0.2482], ["H", 0.0362, 0.0181, 0.2], ["H", 0.609, 0.9793, 0.2241], ["H", 0.6843, 0.0483, 0.8857], ["H", 0.2405, 0.0097, 0.9062], ["H", 0.5315, 0.5726, 0.9154], ["H", 0.3069, 0.7523, 0.9109]]}, "definitions": "The barrier for holes is the channel's valence edge less the insulator's, and that for electrons is the insulator's conduction edge less the channel's. By our own rule, the glass's valence edge passes over one filled level for every 20 anions, which in oxides usually puts it 0.2 to 0.7 eV under the highest, and with nitrogen can put it further. Its conduction edge passes over up to as many empty levels that are spread over fewer than ten atoms.", "notes_on_the_results": {"caveats": ["Half or more of this design's stacks partly crystallised, so its mean barriers aren't those of a wholly amorphous insulator."], "why_null": "Most of this design's stacks have no gap, so charge can cross their interfaces and pin the line-up. The mean barriers are left null, as are those of each stack with no gap."}, "run_times": ["r²SCAN and HSE06 on the channel in our DFT code, 2 runs (3 to 12 atoms): 8 to 30 s each on 16 vCPUs (AMD EPYC, Intel Xeon).", "melt, quench and vibrations of the glass with PET-MAD, 6 runs (99 atoms): 997 to 1,136 s each on 4 vCPUs (Intel Xeon).", "r²SCAN relaxation of the glass in our DFT code, 6 runs (99 atoms): 90 to 743 s each on 16 vCPUs (AMD EPYC).", "levels of the glass in our DFT code, once with HSE06 and twice with dielectric-dependent PBE0, 6 runs (99 atoms): 201 to 365 s each on 16 vCPUs (AMD EPYC).", "melt and quench of the film with PET-MAD, 16 runs (122 atoms): 657 to 1,640 s each on 4 vCPUs (AMD EPYC, Intel Xeon).", "relaxation of the sheet on the film with PET-MAD and D3, 16 runs (158 atoms): 178 to 999 s each on 4 vCPUs (AMD EPYC, Intel Xeon).", "r²SCAN+rVV10 relaxation of the stack in our DFT code, 16 runs (158 atoms): 54 to 138 s each on 16 vCPUs (AMD EPYC, Intel Xeon)."]}